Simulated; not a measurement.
{"material": "amorphous Al₈₄La₈Si₈ oxide", "nominal_atomic_percent": {"Al": 33.07, "La": 3.15, "O": 60.63, "Si": 3.15}, "how_its_cells_were_made": "The learned potential PET-MAD-S 1.6 cooled 6 melts of about 100 atoms (starting temperature 3100 to 3700 K) at 68 to 82 K/ps, with its pressure corrected to DFT's, to 45% of their starting temperature, and then to 300 K in a few ps. VASP, in r²SCAN+rVV10 without spin, then relaxed each glass's atoms and volume at 0 K. Springs kept the hot anions from pairing. So fast a quench leaves more disorder than a real glass has, and the composition may really crystallise or unmix.", "cell": "Number 4 of 6. One cell's values scatter about the glass's.", "atoms_in_the_cell": {"Al": 32, "La": 4, "O": 60, "Si": 3}, "structure": {"method": "A learned potential's quench, last relaxed in r²SCAN+rVV10 by our DFT code.", "cubic_cell_side_angstrom": 10.602, "positions_angstrom": {"Al": [[1.42, 9.69, 3.81], [2.26, 4.15, 1.76], [9.65, 7.87, 10.53], [6.33, 1.33, 4.51], [5.1, 9.7, 3.2], [6.98, 8.48, 1.08], [5.14, 9.2, 6.43], [2.92, 0.71, 6.23], [2.96, 9.71, 1.38], [5.94, 0.83, 1.26], [5.24, 5.01, 8.18], [4.81, 6.57, 5.6], [3.59, 6.87, 2.69], [7.14, 7.44, 4.23], [6.99, 7.47, 8.75], [10.37, 7.77, 4.8], [2.93, 6.44, 10.25], [0.0, 4.86, 0.34], [7.55, 4.1, 4.4], [6.28, 2.77, 9.59], [5.53, 5.8, 0.26], [10.0, 3.11, 2.92], [5.11, 1.64, 7.41], [1.16, 5.13, 8.04], [0.8, 1.11, 1.07], [9.12, 1.43, 9.03], [2.21, 7.77, 7.22], [3.24, 3.91, 6.21], [5.12, 4.44, 3.13], [7.51, 3.92, 1.26], [0.53, 6.41, 2.58], [6.73, 10.28, 9.14]], "La": [[2.09, 2.37, 9.28], [8.57, 4.81, 8.35], [10.55, 10.08, 7.13], [8.92, 10.24, 3.11]], "O": [[2.42, 4.01, 7.75], [3.78, 7.82, 6.43], [0.36, 4.35, 2.06], [9.39, 1.62, 7.19], [8.7, 8.62, 1.2], [6.23, 8.95, 8.06], [7.15, 5.74, 4.33], [4.55, 6.04, 3.92], [2.6, 8.26, 0.12], [6.6, 6.1, 7.75], [10.56, 1.37, 10.01], [3.57, 8.65, 2.84], [1.58, 1.07, 7.31], [6.6, 1.56, 6.46], [0.7, 8.09, 3.29], [8.08, 3.66, 6.04], [6.46, 7.32, 10.49], [0.17, 9.01, 9.83], [6.58, 0.56, 2.87], [10.08, 1.52, 2.2], [8.68, 8.17, 4.52], [7.92, 2.66, 8.98], [8.43, 10.45, 8.84], [2.12, 9.24, 8.18], [4.56, 5.08, 6.48], [4.36, 5.93, 9.36], [3.84, 2.25, 6.12], [0.74, 7.88, 6.26], [10.44, 3.36, 4.58], [5.71, 1.09, 9.09], [8.72, 7.26, 9.12], [2.07, 4.64, 5.16], [1.48, 10.38, 2.17], [4.15, 6.51, 1.09], [10.51, 6.62, 0.87], [8.19, 1.34, 4.74], [6.4, 8.41, 2.78], [4.42, 0.05, 1.74], [10.51, 9.97, 4.76], [2.57, 10.28, 4.92], [6.39, 4.56, 9.86], [6.53, 2.4, 0.75], [6.0, 7.88, 5.49], [2.25, 0.05, 10.46], [0.14, 4.36, 9.22], [4.31, 0.03, 7.15], [10.46, 5.98, 4.27], [8.31, 3.62, 2.86], [6.19, 4.98, 1.78], [1.91, 6.63, 8.55], [3.76, 3.71, 2.46], [8.87, 4.46, 0.32], [5.05, 3.22, 8.3], [2.01, 5.0, 0.16], [10.59, 5.1, 6.71], [1.86, 2.5, 1.0], [5.42, 10.32, 4.85], [6.01, 3.16, 4.13], [6.56, 10.03, 0.31], [2.16, 5.92, 2.61]], "Si": [[8.18, 2.05, 6.22], [1.75, 9.26, 9.73], [0.46, 4.72, 5.18]]}}, "density": {"method": "The volume that VASP's r²SCAN+rVV10 gave after the learned potential's quench.", "known_error": "It was 4% from the measured density (root mean square) in 45 oxide glasses and dense films.", "g_per_cm3": 3.43}, "thermal_conductivity": {"method": "Calculated by the harmonic theory of Allen and Feldman, in r²SCAN+rVV10 without spin, by our plane-wave PAW DFT code. That relaxed the cell's atoms again at its volume, to 0.003 eV/Å, and found its force constants by perturbation theory, at 500 eV and Γ. They were interpolated to 4×4×4 wavevectors, with the long-ranged forces of the Born charges. A mode's diffusivity sums its couplings to the others by the heat flux, and we gave that sum's delta function a Gaussian's standard deviation of 1.5 meV, which is four spacings of the lower half of the modes. The modes have Bose–Einstein statistics, and the structure is frozen at every temperature. Anharmonicity, the long free paths of sound waves, any electrons' heat and a film's interfaces are left out.", "known_error": "It usually reads low, and it failed its check on films. For about 55 bulk oxide glasses at room temperature, it gave a median 0.8 of the measured value, and 0.65 to 1.1 for eight in ten. About a quarter of those were measured as diffusivities, which we multiplied by our own heat capacities. For 19 oxide and nitride films the median was 0.8 too, but that range was 0.5 to 1.6, and it predicted the changes between one laboratory's films no better than assuming none. In–Zn and In–Ga–Zn oxides read 0.45 to 0.75, and no oxide of Hf or Zr could be checked. Other temperatures are nearly unchecked, and the cold values can be much lower still, as Si₃N₄'s was at 100 K.", "at_300_k_w_per_m_k": 1.17, "along_x_y_and_z_at_300_k_w_per_m_k": [1.14, 1.17, 1.19], "by_temperature_w_per_m_k": {"100 K": 0.466, "150 K": 0.724, "200 K": 0.919, "250 K": 1.06, "300 K": 1.17, "400 K": 1.3, "500 K": 1.38, "600 K": 1.43}}, "dielectric_response": {"method": "Perturbation theory in r²SCAN+rVV10 by our DFT code, on a shifted 2×2×2 mesh, with the ions' part from the harmonic modes at Γ. One soft mode can dominate that part in a cell.", "known_error": "These weren't themselves checked against measurements. In 356 oxide cells both constants were a median 2% above those of a method in VASP, whose static constant erred by about 25% against measured oxides. That one was 1.6 to 1.8 times too high for five of nine films with much La or Zr, and only 0.4 to 0.6 of the four highest measured constants, those of Nb₂O₅, SrTa₂O₆, LaLuO₃ and a bismuth borate.", "electronic_dielectric_constant": 2.86, "static_dielectric_constant": 9.51, "mean_born_charges_e": {"Al": 2.72, "La": 3.9, "O": -1.87, "Si": 3.12}}, "run_times": ["r²SCAN+rVV10 relaxation, perturbation theory with a field and Allen–Feldman sums in our DFT code (99 atoms): 340 s on 16 vCPUs (AMD EPYC)."]}